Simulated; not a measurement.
{"formula": "CaY2S4", "space_group": "Pnma", "property": "spin–orbit splittings at the band edges", "method": {"name": "r²SCAN with spin–orbit coupling", "program": "dft", "known_error": "In our tests on 11 semiconductors with no atom heavier than tellurium, r²SCAN's split-off energies were typically 5% under the measured ones (in Carrier and Wei, arXiv:cond-mat/0403409), while its gaps are usually too narrow, and its spin splittings have had only one test against measurement (Sakano et al., arXiv:1205.3005)."}, "notes": ["The bands, and so the gap, were made self-consistent with spin–orbit coupling, with no atom moved.", "The crystal has an inversion, which with time reversal keeps every level twofold, so no band's spins are split.", "The remaining notes are on the crystal's structure and ground state.", "A crystal with this formula and space group has been made, but this one began from another, predicted structure, and needn't have the same arrangement of atoms.", "The gap in r²SCAN is typically 20 to 30% too narrow, by our tests."], "caution": "The crystal's structure or ground state is in some doubt; see the notes after the results.", "structure": {"cell": {"a": 11.997, "b": 3.927, "c": 14.092}, "sites": [["Ca", "4c", 0.247, 0.25, 0.1633], ["Y", "4c", 0.0626, 0.25, 0.3861], ["Y", "4c", 0.0887, 0.25, 0.9024], ["S", "4c", 0.092, 0.25, 0.5771], ["S", "4c", 0.2972, 0.25, 0.8176], ["S", "4c", 0.3696, 0.25, 0.5363], ["S", "4c", 0.4624, 0.25, 0.2834]], "relaxed_in": "r²SCAN", "starting_structure": "a calculated one from the Alexandria database"}, "values": {"r²SCAN_gap_without_the_coupling_eV": 2.17, "r²SCAN_gap_with_the_coupling_eV": 2.17, "valence_top_at": "Γ", "conduction_bottom_at": "Γ", "valence_spin_splitting_meV": 0, "valence_spin_splitting_coefficient_α_eV_Å": 0, "conduction_spin_splitting_meV": 0, "conduction_spin_splitting_coefficient_α_eV_Å": 0}, "ground_state": {"method": "r²SCAN", "program": "dft", "energy_above_hull_meV_per_atom": 22, "magnetic_order": "none"}, "notes_on_the_results": {"notes": ["Without the coupling, neither edge is a threefold level that lies clear of the other bands, so no split-off energy is given.", "The remaining notes are on the crystal's structure and ground state.", "The crystal lies 22 meV per atom above another structure of this formula, one from the Materials Project in space group Pnma too but with its atoms arranged differently."]}, "run_times": {"this_property": ["r²SCAN+SOC single point with band energies (28 atoms, 20 k-points, with a search for the band edges over many further k-points): 33 s on 16 vCPUs (AMD EPYC)."]}}